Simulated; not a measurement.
{"property": "hyperfine couplings of a paramagnetic defect, as ESR and ENDOR would see them", "host": "monoclinic HfO₂", "formula": "HfO2", "defect": "Ru on a site of Hf", "symbol": "Ru_Hf", "charge": 1, "spin_S": "3/2", "method": "Every coupling is calculated by DFT, and not measured, in the plane-wave PAW program VASP 6.6.1 (a patched build), with the tensors as in Szász, Hornos, Marsman and Gali (Phys. Rev. B 88, 075202). Each is under its method's name: the screened hybrid HSE06; DD-PBE0, an unscreened hybrid with a share of 1/ε∞ = 0.22 of exact exchange (with ε∞ from r²SCAN in our DFT code); the meta-GGA r²SCAN; or the GGA PBEsol. With less exact exchange a trapped carrier tends to spread further. The cell has 144 sites, on r²SCAN's lattice from our DFT code, with the Γ point alone, a cutoff of 400 eV and the PAW files Hf_sv, O and Ru_sv_GW. The starting structure and the spin came from an earlier search over sites, shapes and spins, in r²SCAN and HSE06 in our DFT code. HSE06 relaxed it at that spin, aiming at forces under 0.05 eV/Å. Each method was then made self-consistent at that one structure and spin, from HSE06's orbitals. The contact term includes VASP's perturbative term for the core's polarisation at O and Ru, which VASP finds with a GGA's potential in every method. It leaves out the frozen core's polarisation at Hf. No quadrupole coupling is given for Hf, as the field gradient there depends too much on the PAW file or on spin–orbit coupling. No zero-field splitting is given, since this method can't give one for spins on heavier atoms or on separate anions. The calculation is scalar-relativistic, with no spin–orbit coupling, and so has no g shift and no orbital term. It has no vibrations either. Nuclear spins, moments and abundances are from EasySpin's table, after Stone (IAEA INDC(NDS)-0658 and 0650).", "lab_check": "For transition-metal guests' own nuclei, the method missed its check against 28 measured couplings: HSE06's median error in a coupling's size was 39%, with 8 within 30%. DD-PBE0's was 39%, r²SCAN's 51% and PBEsol's 48%. Even the 16 d³ and d⁵ ions of V to Fe, which have little orbital moment, were all too small in size in HSE06, by 30 to 57%. The 5 d⁷ and d⁸ ions of Co, Ni and Cu, whose orbital term is left out, were all too large, by 15 to 216%. For nuclei other than transition-metal guests' own, the method passed its check against 73 measured couplings of 45 centres: HSE06's median error in a coupling's size was 7%, with 65 within 30%. DD-PBE0's was 7%, r²SCAN's 10% and PBEsol's 19%. HSE06's median error in 16 measured quadrupole couplings' sizes was 8%, and 58 of 71 centres had the point group of their source's model. Signs weren't checked, and many of the measured values were read from abstracts or from others' tables. Another 8 measured centres have no finished calculation.", "known_error": "In tests in HSE06 on a few centres, the largest coupling of the atom with the most spin changed by up to 7% in a cell twice as large (5 centres, in SiC, AlN, Si₃N₄ and HfO₂), by up to 3% with a higher cutoff and finer grids (9 centres), and by under 1% when relaxed further (10). In the first two of those tests, weaker couplings changed by up to 11% and 6%. All of those were at the Γ point. For five more centres in smaller cells of InGaZnO₄, In₂O₃ and ZnO, three of them at a mean-value point, the higher cutoff and finer grids changed none by over 4%. In narrower gaps the spin reaches further, and the errors are larger: for Se⁺ in Si, in PBEsol, 512 sites on a mesh changed the nearest Si's coupling by about 20%, and a weaker one by over a factor of two. Each PAW file was tested on a few small radicals or free ions, against all-electron X2C in PySCF in the same functional, with the coupling's operator by our own code. Each isotope below has VASP's error in a for the worst test with s-like spin, and for the worst with pure p or d spin, whose a comes from polarisation alone, where there was such a test. Those errors are percentages of the all-electron HSE06 value, and a positive one lies on the side away from zero. With p or d spin, much of r²SCAN's and PBEsol's difference from HSE06 in a is this error in the core's treatment, so b and the atoms' spins compare the functionals more fairly. The field gradients weren't tested in that way. Quadrupole couplings of B, Zn, Ga, Ge and In may be somewhat off. Searching 47 defects again, with three times the random moves, found a state that was over 0.1 eV lower at 5 of their 154 stable charges (3%), all in oxides.", "definitions": "Couplings are for H = S·A·I, with the state's whole spin S, and include the sign of the isotope's magnetic moment. The isotropic part a is the contact term. The axial part b is half of the dipolar principal value of largest size, so an axial tensor has a + 2b along its axis and a − b across it. At g = 2, 28.0 MHz splits a line by 1 mT. Vzz is the electric field gradient's principal value of largest size, and η is |Vxx − Vyy|/|Vzz|. In the methods other than HSE06, b and Vzz are from the principal values whose axes lie nearest to HSE06's. An atom's spin is the net spin, in electrons, of all the space that is nearer to it than to any other atom, so a vacancy's is shared among its neighbours. The parts by angular momentum are those within its PAW sphere, which misses much of a diffuse orbital and can take in some of a neighbour's. Places are in Å from the defect's middle. They and the axes are in the Cartesian frame of the primitive cell below. A small v is a vacancy.", "notes": ["Spin lies in the d shell of Ru. Except in high-spin d⁵ and octahedral d³, the missing orbital term can change its couplings by up to a factor of three, or even their sign.", "The quadrupole coupling of Ru may be somewhat off, through its PAW file."], "structure_in_HSE06": {"in_words": "One Ru lies on a 7-fold site of Hf, with 6 O at 1.87 to 2.06 Å.", "atoms_as_element_x_y_z_spin": ["Ru 0.00 0.00 0.00 2.16", "O 1.57 -1.01 0.10 0.21", "O 0.95 1.42 -0.87 0.20", "O 0.65 0.71 1.67 0.09", "O -1.10 -1.42 1.01 0.03", "O -0.73 -1.19 -1.51 0.09", "O -1.57 1.14 0.69 0.08", "O -1.38 1.29 -2.01 0.03"]}, "spin_on_all_atoms_by_element": {"HSE06": {"Hf": 0.03, "O": 0.81, "Ru": 2.16}, "DD-PBE0": {"Hf": 0.03, "O": 0.83, "Ru": 2.14}, "r²SCAN": {"Hf": 0.04, "O": 0.89, "Ru": 2.07}, "PBEsol": {"Hf": 0.06, "O": 1.02, "Ru": 1.92}}, "isotopes": {"¹⁰¹Ru": {"I": "5/2", "γ/2π_MHz/T": -2.195, "Q_barn": 0.46, "natural_abundance_percent": 17.06, "tests_on_radicals": {"with pure d spin": {"all_electron_a_in_HSE06_MHz": 149, "VASP's_error_percent": {"HSE06": 1, "r²SCAN": 4, "PBEsol": 0}}}}, "¹⁷O": {"I": "5/2", "γ/2π_MHz/T": -5.774, "Q_barn": -0.0256, "natural_abundance_percent": 0.038, "tests_on_radicals": {"with s-like spin": {"all_electron_a_in_HSE06_MHz": -275, "VASP's_error_percent": {"HSE06": 3, "r²SCAN": 15, "PBEsol": 6}}, "with pure p spin": {"all_electron_a_in_HSE06_MHz": -58.8, "VASP's_error_percent": {"HSE06": 5, "r²SCAN": 69, "PBEsol": 19}}, "VASP's_error_in_b_in_HSE06_percent": 2}}, "¹⁷⁷Hf": {"I": "7/2", "γ/2π_MHz/T": 1.728, "Q_barn": 3.37, "natural_abundance_percent": 18.6, "tests_on_radicals": {"with pure d spin": "none", "with s-like spin": {"all_electron_a_in_HSE06_MHz": 511, "VASP's_error_percent": {"HSE06": 10, "r²SCAN": 10, "PBEsol": 12}}, "VASP's_error_in_b_in_HSE06_percent": -7}}}, "about_the_shells": "No symmetry was imposed on the runs. The approximate point group has those of the crystal's operations that keep the nearby atoms within 0.07 Å (0.2 Å in a flexible network, if its bonds match), and the main spins and their couplings within 15%, in HSE06 or on a mesh if one was run. Spins and tensors are averaged over it, since the supercell and its k-point often have less symmetry than the defect. Where they split like nuclei by more than that, the group found is too low. A shell is the nuclei of one element that lie about as far from the defect's middle and whose principal values match within about 5% of the largest, by symmetry or by chance. Its values are their mean, and its place, neighbours and axis are those of one of them. Only the defect's own atoms, those with the most spin and the most strongly coupled are given, and none that lies nearly as close to the defect's image in the next cell. The values are for one frozen structure, whose spin can be gathered on fewer atoms than ESR finds. A real centre that hops or tunnels between like distortions shows their average, and one on another of the host's sites may differ.", "approximate_point_group": "C1", "shells": [{"nucleus": "¹⁰¹Ru", "count": 1, "role": "the defect's own and the one with the most spin in HSE06", "place_Å": "0.00 0.00 0.00", "neighbours": "6 O at 1.87 to 2.06 Å", "spin_on_each_atom": {"HSE06": 2.163, "DD-PBE0": 2.141, "r²SCAN": 2.068, "PBEsol": 1.923}, "spin_in_its_sphere_in_HSE06": {"s": 0.009, "p": 0.01, "d": 2.107, "f": 0.001}, "isotropic_a_MHz": {"HSE06": 68.7, "DD-PBE0": 68.9, "r²SCAN": 64.4, "PBEsol": 43.0}, "core's_part_of_a_in_HSE06_MHz": 21.0, "axial_b_MHz": {"HSE06": -2.23, "DD-PBE0": -2.25, "r²SCAN": -1.98, "PBEsol": -2.4}, "principal_values_in_HSE06_MHz": [72.2, 69.8, 64.3], "axis_of_b_in_HSE06": "0.56 -0.33 0.76", "quadrupole_coupling_eQVzz/h_MHz": {"HSE06": 58.3, "DD-PBE0": 57.7, "r²SCAN": 54.7, "PBEsol": 49.9}, "η_in_HSE06": 0.03}, {"nucleus": "¹⁷O", "count": 1, "place_Å": "0.95 1.42 -0.87", "from_the_nearest_atom_with_the_most_spin_Å": 1.92, "neighbours": "1 Ru at 1.92 Å and 2 Hf at 2.21 to 2.23 Å", "spin_on_each_atom": {"HSE06": 0.2, "DD-PBE0": 0.204, "r²SCAN": 0.21, "PBEsol": 0.229}, "spin_in_its_sphere_in_HSE06": {"s": 0.003, "p": 0.151}, "isotropic_a_MHz": {"HSE06": -5.23, "DD-PBE0": -4.82, "r²SCAN": -8.97, "PBEsol": -2.29}, "core's_part_of_a_in_HSE06_MHz": 8.69, "axial_b_MHz": {"HSE06": -6.74, "DD-PBE0": -6.74, "r²SCAN": -6.38, "PBEsol": -6.39}, "principal_values_in_HSE06_MHz": [-18.7, 7.59, -4.58], "quadrupole_coupling_eQVzz/h_MHz": {"HSE06": -5.25, "DD-PBE0": -5.15, "r²SCAN": -4.91, "PBEsol": -4.42}, "η_in_HSE06": 0.15}, {"nucleus": "¹⁷O", "count": 1, "place_Å": "1.57 -1.01 0.10", "from_the_nearest_atom_with_the_most_spin_Å": 1.87, "neighbours": "1 Ru at 1.87 Å and 2 Hf at 2.13 to 2.20 Å", "spin_on_each_atom": {"HSE06": 0.21, "DD-PBE0": 0.213, "r²SCAN": 0.218, "PBEsol": 0.235}, "spin_in_its_sphere_in_HSE06": {"s": 0.003, "p": 0.158}, "isotropic_a_MHz": {"HSE06": -6.06, "DD-PBE0": -5.64, "r²SCAN": -9.96, "PBEsol": -3.15}, "core's_part_of_a_in_HSE06_MHz": 9.16, "axial_b_MHz": {"HSE06": 6.77, "DD-PBE0": 6.75, "r²SCAN": 6.44, "PBEsol": 6.39}, "principal_values_in_HSE06_MHz": [-16.2, -9.46, 7.48], "axis_of_b_in_HSE06": "0.78 -0.43 0.44", "quadrupole_coupling_eQVzz/h_MHz": {"HSE06": -4.86, "DD-PBE0": -4.76, "r²SCAN": -4.51, "PBEsol": -3.99}, "η_in_HSE06": 0.21}, {"nucleus": "¹⁷O", "count": 1, "place_Å": "0.65 0.71 1.67", "from_the_nearest_atom_with_the_most_spin_Å": 1.93, "neighbours": "1 Ru at 1.93 Å and 2 Hf at 2.11 Å", "spin_on_each_atom": {"HSE06": 0.093, "DD-PBE0": 0.096, "r²SCAN": 0.104, "PBEsol": 0.117}, "spin_in_its_sphere_in_HSE06": {"s": 0.002, "p": 0.064}, "isotropic_a_MHz": {"HSE06": -3.65, "DD-PBE0": -3.49, "r²SCAN": -5.72, "PBEsol": -2.48}, "core's_part_of_a_in_HSE06_MHz": 3.71, "axial_b_MHz": {"HSE06": -4.79, "DD-PBE0": -4.79, "r²SCAN": -4.63, "PBEsol": -4.7}, "principal_values_in_HSE06_MHz": [-13.2, 4.38, -2.11], "axis_of_b_in_HSE06": "0.54 0.81 -0.24", "quadrupole_coupling_eQVzz/h_MHz": {"HSE06": -5.02, "DD-PBE0": -4.94, "r²SCAN": -4.65, "PBEsol": -4.19}, "η_in_HSE06": 0.31}, {"nucleus": "¹⁷⁷Hf", "count": 1, "place_Å": "2.43 -0.37 2.02", "from_the_nearest_atom_with_the_most_spin_Å": 3.18, "neighbours": "7 O at 2.03 to 2.22 Å", "spin_on_each_atom": {"HSE06": 0.002, "DD-PBE0": 0.002, "r²SCAN": 0.003, "PBEsol": 0.005}, "spin_in_its_sphere_in_HSE06": {"s": 0.001, "p": 0.001, "d": -0.001}, "isotropic_a_MHz": {"HSE06": 9.02, "DD-PBE0": 9.2, "r²SCAN": 9.14, "PBEsol": 10.2}, "axial_b_MHz": {"HSE06": 0.81, "DD-PBE0": 0.83, "r²SCAN": 0.81, "PBEsol": 0.97}, "principal_values_in_HSE06_MHz": [10.6, 8.42, 7.98], "axis_of_b_in_HSE06": "0.72 -0.07 0.69"}, {"nucleus": "¹⁷O", "count": 1, "place_Å": "-1.57 1.14 0.69", "from_the_nearest_atom_with_the_most_spin_Å": 2.06, "neighbours": "1 Ru at 2.06 Å and 3 Hf at 2.18 to 2.31 Å", "spin_on_each_atom": {"HSE06": 0.079, "DD-PBE0": 0.08, "r²SCAN": 0.085, "PBEsol": 0.091}, "spin_in_its_sphere_in_HSE06": {"s": 0.002, "p": 0.053}, "isotropic_a_MHz": {"HSE06": -4.53, "DD-PBE0": -4.4, "r²SCAN": -6.46, "PBEsol": -3.33}, "core's_part_of_a_in_HSE06_MHz": 2.99, "axial_b_MHz": {"HSE06": 2.74, "DD-PBE0": 2.73, "r²SCAN": 2.73, "PBEsol": 2.66}, "principal_values_in_HSE06_MHz": [-9.2, -5.33, 0.95], "axis_of_b_in_HSE06": "-0.28 0.22 0.93", "quadrupole_coupling_eQVzz/h_MHz": {"HSE06": -3.5, "DD-PBE0": -3.47, "r²SCAN": -3.35, "PBEsol": -3.1}, "η_in_HSE06": 0.14}, {"nucleus": "¹⁷O", "count": 1, "place_Å": "-0.73 -1.19 -1.51", "from_the_nearest_atom_with_the_most_spin_Å": 2.06, "neighbours": "1 Ru at 2.06 Å and 3 Hf at 2.20 to 2.43 Å", "spin_on_each_atom": {"HSE06": 0.095, "DD-PBE0": 0.097, "r²SCAN": 0.104, "PBEsol": 0.116}, "spin_in_its_sphere_in_HSE06": {"s": 0.002, "p": 0.065}, "isotropic_a_MHz": {"HSE06": -4.01, "DD-PBE0": -3.86, "r²SCAN": -6.57, "PBEsol": -2.73}, "core's_part_of_a_in_HSE06_MHz": 3.72, "axial_b_MHz": {"HSE06": 3.16, "DD-PBE0": 3.17, "r²SCAN": 3.13, "PBEsol": 3.17}, "principal_values_in_HSE06_MHz": [-8.32, -6.04, 2.31], "axis_of_b_in_HSE06": "0.34 0.90 0.26", "quadrupole_coupling_eQVzz/h_MHz": {"HSE06": -3.81, "DD-PBE0": -3.75, "r²SCAN": -3.53, "PBEsol": -3.24}, "η_in_HSE06": 0.29}, {"nucleus": "¹⁷O", "count": 1, "place_Å": "-1.38 1.29 -2.01", "from_the_nearest_atom_with_the_most_spin_Å": 2.76, "neighbours": "3 Hf at 2.06 to 2.12 Å", "spin_on_each_atom": {"HSE06": 0.03, "DD-PBE0": 0.03, "r²SCAN": 0.034, "PBEsol": 0.041}, "spin_in_its_sphere_in_HSE06": {"s": 0.001, "p": 0.023}, "isotropic_a_MHz": {"HSE06": -2.94, "DD-PBE0": -2.9, "r²SCAN": -3.43, "PBEsol": -2.73}, "core's_part_of_a_in_HSE06_MHz": 1.25, "axial_b_MHz": {"HSE06": -1.91, "DD-PBE0": -1.94, "r²SCAN": -2.08, "PBEsol": -2.2}, "principal_values_in_HSE06_MHz": [-6.76, -1.05, -1.02], "axis_of_b_in_HSE06": "0.45 -0.51 0.74", "quadrupole_coupling_eQVzz/h_MHz": {"HSE06": 1.8, "DD-PBE0": 1.76, "r²SCAN": 1.68, "PBEsol": 1.45}, "η_in_HSE06": 0.33}], "agreement_between_methods": {"about": "Each is against HSE06. The overlap is 1 − Σ|s − s′|/Σ(|s| + |s′|) over all atoms, and is 1 where their spins are the same. The counts and the mean are over the shells above that have a principal value of 5 MHz or more in HSE06, and the mean is of the changes' sizes, in the principal value whose axis lies nearest to that of HSE06's largest. DD-PBE0 has nearly HSE06's share of exact exchange in this host, so their agreement is little test.", "DD-PBE0": {"overlap_of_the_atoms'_spins": 0.99, "shells_with_the_same_sign_of_a": "8 of 8", "same_strongest_shell": true, "mean_change_in_the_largest_principal_value_percent": 1}, "r²SCAN": {"overlap_of_the_atoms'_spins": 0.97, "shells_with_the_same_sign_of_a": "8 of 8", "same_strongest_shell": true, "mean_change_in_the_largest_principal_value_percent": 15}, "PBEsol": {"overlap_of_the_atoms'_spins": 0.92, "shells_with_the_same_sign_of_a": "8 of 8", "same_strongest_shell": true, "mean_change_in_the_largest_principal_value_percent": 17}}, "host_crystal": {"space_group": "P2_1/c", "primitive_cell_Å": ["5.1136 0.0000 -0.0068", "0.0000 5.1816 0.0000", "-0.8647 0.0000 5.2237"], "supercell_matrix": [[-1, 2, -1], [1, 2, 1], [2, -1, -1]], "nearest_image_Å": 12.4}, "run_times": ["a rough start in PBEsol or PBEsol+U, an HSE06 relaxation, and the couplings in HSE06 and then in the three other methods, in VASP (144 atoms): 9,597 s on 16 vCPUs (AMD EPYC)."]}